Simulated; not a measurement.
{"formula": "La8Bi3Te4Se", "space_group": "R-3m", "property": "electric field gradients and quadrupole couplings", "method": {"name": "r²SCAN+rVV10", "program": "dft", "known_error": "In our tests on 74 crystals, 83 quadrupole couplings of various elements lay typically 10% from the measured ones, and within 25% four times in five, though small ones can be far off."}, "notes": ["The gradients are for atoms at rest. Vzz is the tensor's principal value of largest size. A coupling is the size of eQVzz/h, for the isotope's tabulated quadrupole moment Q (Stone, IAEA, INDC(NDS)-0833, 2021, and for Bi arXiv:2503.19488). A site's number counts its element's sites in the structure's order. The gradients are calculated with harder PAW data than usual, which can change the gradients at elements other than Bi by about a tenth.", "Spin–orbit coupling is left out, which can move the gradients at and beside Bi and Te. In our tests it moved some heavy elements' by next to nothing, and Bi's in Bi₂Se₃ by over half."], "caution": "Some of these results are doubtful; see the notes after them.", "values": {"sites": {"La1": {"Vzz_1e21_V_per_m2": null}, "La2": {"Vzz_1e21_V_per_m2": 3.86, "asymmetry": 0.0, "isotope": "139La", "quadrupole_coupling_size_MHz": 19.2, "highest_NQR_line_MHz": 4.12}, "Bi": {"Vzz_1e21_V_per_m2": -2.48, "asymmetry": 0.97, "Vzz_axis": "at right angles to c", "isotope": "209Bi", "quadrupole_coupling_size_MHz": 25.3, "highest_NQR_line_MHz": 3.88}, "Te1": {"Vzz_1e21_V_per_m2": -1.75, "asymmetry": 0.0}, "Te2": {"Vzz_1e21_V_per_m2": 1.69, "asymmetry": 0.69}, "Se": {"Vzz_1e21_V_per_m2": 0.81, "asymmetry": 0.0}}}, "structure": {"cell": {"a": 9.17, "c": 22.437}, "sites": [["La", "6c", 0, 0, 0.25], ["La", "18h", 0.1616, 0.8384, 0.5807], ["Bi", "9d", 0.5, 0, 0.5], ["Te", "3a", 0, 0, 0], ["Te", "9e", 0.5, 0, 0], ["Se", "3b", 0, 0, 0.5]], "relaxed_in": "r²SCAN+rVV10", "starting_structure": "a calculated one from the Alexandria database"}, "ground_state": {"method": "r²SCAN+rVV10", "program": "dft", "energy_above_hull_meV_per_atom": 17, "magnetic_order": "none"}, "notes_on_the_results": {"notes": ["In 10²¹ V/m², Vzz comes out as −0.01 (asymmetry 0.00) at La1. That isn't given as a value, since it changes much with the k-points.", "At Bi, a coarser mesh of k-points changes the gradient by 8%.", "By Löwdin's projections, Bi's p orbital along the axis of Vzz holds 1.28 electrons, and the two across it 1.28 each on average. These counts move charge from anions to cations, so they compare only between sites with like neighbours, and to about 0.03 electron. In our tests an imbalance of under 0.2 electron followed the gradient poorly.", "At La2, Te1, Te2 and Se, a coarser mesh of k-points may change the gradient by up to a quarter, or by 0.04 × 10²¹ V/m² where it is small.", "Where the asymmetry is near 1, Vzz's sign and axis say little."]}, "run_times": {"this_property": ["r²SCAN+rVV10 single point with electric field gradients, 2 runs (16 atoms, 800 eV cutoff): 58 s (6×6×6 k-mesh) and 2.0 min (7×7×7 k-mesh) on 16 vCPUs.", "r²SCAN+rVV10 single point (16 atoms, 432 k-points): 31 s on 16 vCPUs (AMD EPYC).", "Together these used 56 vCPU-minutes."]}}